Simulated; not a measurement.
{"formula": "LuY3O6", "space_group": "C2", "property": "point defect", "of": {"defect": "Y on Lu's site", "site": ["Lu", "2a", 0, 0, 0]}, "method": {"name": "HSE06 supercell at one k-point, with the atoms held where r²SCAN left them after a search in PBEsol, and corrected for its size", "program": "VASP 6.6.1, with our DFT code for the band gap and the permittivities, and pydefect 0.10.1 for the correction"}, "notes": ["An electron that might trap itself beside it wasn't sought.", "The remaining notes are on the crystal's structure and ground state.", "The gap in r²SCAN is typically 20 to 30% too narrow, by our tests."], "caution": "Some of these results are doubtful; see the notes after them.", "structure": {"cell": {"a": 14.913, "b": 10.548, "c": 10.543, "beta": 134.99}, "sites": [["Lu", "2a", 0, 0, 0], ["Lu", "2a", 0, 0.498, 0], ["Lu", "4c", 0.249, 0.2819, 0.2166], ["Y", "2b", 0, 0.0636, 0.5], ["Y", "2b", 0, 0.5656, 0.5], ["Y", "4c", 0.0009, 0.2808, 0.2478], ["Y", "4c", 0.0005, 0.7827, 0.7504], ["Y", "4c", 0.2174, 0.5319, 0.4671], ["Y", "4c", 0.2187, 0.0319, 0.969], ["Y", "4c", 0.249, 0.7819, 0.2809], ["O", "4c", 0.0959, 0.6501, 0.2038], ["O", "4c", 0.0981, 0.4119, 0.4879], ["O", "4c", 0.0995, 0.1517, 0.995], ["O", "4c", 0.1017, 0.9104, 0.7087], ["O", "4c", 0.128, 0.9249, 0.2778], ["O", "4c", 0.1285, 0.423, 0.9793], ["O", "4c", 0.1301, 0.1409, 0.4787], ["O", "4c", 0.1305, 0.6427, 0.7814], ["O", "4c", 0.1395, 0.8818, 0.0202], ["O", "4c", 0.1409, 0.1842, 0.7626], ["O", "4c", 0.1417, 0.3798, 0.2587], ["O", "4c", 0.1432, 0.6863, 0.5239]], "relaxed_in": "r²SCAN", "starting_structure": "a guess, made by putting other elements into another crystal's structure, and relaxing or resizing it with learned potentials"}, "values": {"stable_charges": null, "transition_levels": null}, "ground_state": {"method": "r²SCAN", "program": "our DFT code", "energy_above_hull_meV_per_atom": 2, "magnetic_order": "none"}, "notes_on_the_results": {"notes": ["Charges from +2 to −2 were calculated, in a supercell of 80 atoms whose images lie 10.5 Å apart. There, at one mean-value k-point, away from Γ, VASP relaxed 19 defect structures with PBEsol, and then, with r²SCAN, the best at each charge that the defect held. A relaxation stops, often at its first step in the second functional, once it is predicted to gain under 4 meV more in the first or 8 meV in the second, and that gain is counted. One that runs out of steps may have up to 50 meV left. The size correction (after Kumagai and Oba) uses a static permittivity of 12.7 to 12.9 by axis. Of three sites it is on the one that is lowest at a charge of 0, by 0.00 and 0.00 eV in PBEsol. Its other charges were started only there, and on another site its levels may differ.", "VASP then ran HSE06 on five of the defect's structures and on the perfect cell, with the atoms held. Those are the states that were stable in r²SCAN or might become so, and the hybrid hasn't tested any other charge. The valence-band top is the perfect cell's highest level, moved by r²SCAN's step from its k-point to the true top, and the gap of 5.6 eV is HSE06's by our DFT code.", "Its levels in HSE06 aren't settled, since the study in r²SCAN, with self-interaction taken out, traps a hole on it, and the hybrid binds it less than that study does, and by under 0.6 eV if at all, on a structure from that study.", "Counting from the valence-band top, the study from r²SCAN's energies, in the same gap, has (+2/+1) unsettled at 0.14 eV; (+1/0) at 0.38 eV; (0/−1) at 5.36 eV. That study's energy at a charge of +1 isn't plain r²SCAN's, whose self-interaction tends to spread a carrier. The trapped hole's energy is taken from its orbital, as calculated in the same structure without that carrier. Not all of that study's levels are settled.", "These further numbers aren't settled. By HSE06's own states, at +2, +1, 0, −1 and −2, the metastable (+1/0) lies 0.05 eV above the valence-band top, (+2/0) lies 0.36 eV above the valence-band top and (0/−1) lies 0.17 eV below the conduction-band bottom."], "on_the_method": {"known_error": "This sort of defect wasn't checked systematically, but donors' levels deeper than 0.1 eV were 0.3 eV from measured ones on average, and anion vacancies' 0.5 eV."}}, "run_times": {"this_property": ["Our DFT code, r²SCAN single point (40 atoms, 24 k-points): 16 s on 16 vCPUs (AMD EPYC).", "Our DFT code, HSE06 single point with band energies (40 atoms, 2×2×2 k-mesh, bands at 2 k-points): 5.1 min on 16 vCPUs (AMD EPYC).", "Our DFT code, r²SCAN single point with band energies (40 atoms, 32 k-points, bands at 4 k-points): 25 s on 16 vCPUs (AMD EPYC).", "Our DFT code, r²SCAN DFPT Γ-point phonons, permittivity and Born charges with their ground state (40 atoms, 24 k-points, further k-points of its own for the field's response): 5.0 min on 16 vCPUs (AMD EPYC).", "pydefect, finite-size charge corrections, 26 runs: 2 to 5 s each on 4 vCPUs, summing to 68 s.", "Its runs, timed or not, include those on the perfect crystal, and the semilocal search for the defect's structures."]}}